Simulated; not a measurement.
{"formula": "K3OsO4(OH)2", "space_group": "P2_1/m", "property": "relaxed structure and formation energy", "method": {"name": "r²SCAN", "program": "dft", "known_error": "On oxides and halides in our tests, it missed measured formation enthalpies by 0.07 eV per atom and volumes by 1% on average. Its competing phases and elements may have used any of our builds. Put on one zero, their energies agreed within 0.13 meV per atom in nine of ten, but about one magnetic run in fifty ended in another state."}, "notes": ["A learned potential took the relaxation's first steps, and DFT finished it. No distortion of lower symmetry was looked for, except any that an order of spins or orbitals brings, so the crystal may be unstable against one.", "The values with spin–orbit coupling rest on a further run, with no atom moved and the spins started along c. All the others leave it out.", "The hull is built from a list of measured and predicted phases of these elements, in the same method. Most of those were relaxed by a learned potential and then loosely by DFT, which in a few left the potential's cell as it was.", "In our tests the cohesive energies of 22 transition metals missed by 0.4 eV per atom on average, and a compound carries its elements' errors in proportion.", "A label such as K1 counts that element's sites, in the structure's order.", "The formation energy is relative to bcc K, hcp Os, O₂ molecules and H₂ molecules.", "Our list of phases has no other structure of this formula, so none was compared.", "The magnetic orders were compared without spin–orbit coupling, which is strong on Os, and can change which is lowest.", "r²SCAN can choose the wrong magnetic order, or give one to a crystal that really has none."], "caution": "Some of these results are doubtful; see the notes after them.", "structure": {"cell": {"a": 6.399, "b": 9.439, "c": 6.49, "beta": 117.56}, "sites": [["K", "2e", -0.0013, 0.25, 0.065], ["K", "4f", 0.2427, 0.5721, 0.5215], ["Os", "2e", 0.3943, 0.25, 0.8088], ["O", "2e", 0.1472, 0.25, 0.5255], ["O", "2e", 0.5221, 0.25, 0.116], ["O", "4f", 0.1802, 0.0843, 0.8448], ["O", "4f", 0.4279, 0.6121, 0.228], ["H", "4f", 0.2823, 0.0308, 0.9831]], "relaxed_in": "r²SCAN", "before_relaxation": {"source": "a guess, made by putting other elements into another crystal's structure, and relaxing or resizing it with learned potentials", "space_group": "P2_1/m", "cell": {"a": 6.441, "b": 9.47, "c": 6.537, "beta": 117.93}, "sites": [["K", "2e", 0.0056, 0.25, 0.064], ["K", "4f", 0.2422, 0.5722, 0.5211], ["Os", "2e", 0.3984, 0.25, 0.8077], ["O", "2e", 0.1532, 0.25, 0.5243], ["O", "2e", 0.5339, 0.25, 0.1144], ["O", "4f", 0.1885, 0.0853, 0.8448], ["O", "4f", 0.4249, 0.6118, 0.2295], ["H", "4f", 0.2889, 0.0299, 0.9811]]}}, "values": {"formation_energy_eV_per_atom": -1.484, "energy_above_hull_meV_per_atom": 0, "cohesive_energy_eV_per_atom": 4.18, "band_gap_eV": 0.82, "gap_is_direct": false, "least_direct_gap_eV": 0.87, "density_g_per_cm3": 3.88, "volume_Å3_per_atom": 14.48, "magnetic_order": "ferromagnetic", "kind_of_order_is_decided_in_this_method": false, "net_moment_μB_per_formula_unit": 1.0, "formation_energy_with_spin_orbit_eV_per_atom": -1.484, "band_gap_with_spin_orbit_eV": 0.8, "dimensions_of_bonding": 3, "is_polar": false, "nearest_neighbours_Å": {"O–H": 0.97, "Os–O": 1.77, "K–O": 2.63}, "neighbours": {"K1": "7 O (5 at 2.68 to 2.82 and 2 at 3.21 to 3.22 Å) [2 more O at 3.50 Å]", "K2": "7 O at 2.63 to 3.10 Å", "Os": "6 O (4 at 1.77 to 1.82 and 2 at 2.16 Å) [OsO₆ octahedron, uneven bonds, angles 79 to 100°]", "O1": "1 Os at 1.79 Å and 5 K (1 at 2.68, 2 at 2.90 and 2 at 3.10 Å)", "O2": "1 Os at 1.77 Å and 4 K (2 at 2.71, 1 at 3.21 and 1 at 3.22 Å)", "O3": "1 H at 0.97 Å, 1 Os at 2.16 Å and 3 K (1 at 2.65, 1 at 2.72 and 1 at 2.74 Å)", "O4": "1 Os at 1.82 Å and 3 K (1 at 2.63, 1 at 2.69 and 1 at 2.82 Å)", "H": "1 O at 0.97 Å, facing 1 O at 1.96 Å (O–H···O 166°)"}, "shortest_distances_of_other_pairs_Å": {"K–K": 3.28, "K–Os": 3.43}, "lowest_mixture_of_other_formulas": [{"formula": "KOH·H2O", "space_group": "P2_1/c", "share_of_atoms": 0.333, "formation_energy_eV_per_atom": -1.302, "structure_is_from": "the Materials Project"}, {"formula": "K3OsO5", "space_group": "P3_121", "share_of_atoms": 0.25, "formation_energy_eV_per_atom": -1.593, "structure_is_by_analogy": true}, {"formula": "K2OsO5", "space_group": "P6_3/m", "share_of_atoms": 0.222, "formation_energy_eV_per_atom": -1.501, "structure_is_from": "the Materials Project"}, {"formula": "K2OsO4", "space_group": "Amm2", "share_of_atoms": 0.194, "formation_energy_eV_per_atom": -1.574, "structure_is_from": "our own calculations"}], "energy_above_that_mixture_meV_per_atom": -12}, "notes_on_the_results": {"notes": ["Another state ties with parallel spins, which are shown by convention.", "The relaxed crystal is itself among the listed phases, one built by analogy with a form of Na₃OsO₆H₂.", "The magnetic order is undecided, since the lowest states are too close to rank with confidence.", "The gap depends on the order: in r²SCAN and on the same k-points, another state, with opposed spins and no net moment, has a gap that is 0.07 eV wider.", "The band gap is indirect, from the zone-boundary point k = (0.5, 0, −0.5) to the zone-boundary point k = (0, 0, 0.5). Both edges of the gap belong to the majority spin. The least direct gap within one spin lies at the zone-boundary point k = (0.5, 0, −0.5). Here k is in the reciprocal axes of the conventional cell.", "Without a U, the gap in r²SCAN of a compound with moments on an open d shell can be several times too narrow."]}, "run_times": {"relaxation_and_ground_state": ["The learned potential PET-MAD, first guess at the structure, which DFT may not use (24 atoms): 13 s on 4 vCPUs (AMD EPYC).", "r²SCAN single point, 2 runs (24 atoms): 23 s (63 k-points, light settings) and 25 s (24 k-points, spin-polarised) on 4 vCPUs.", "r²SCAN single point, 23 runs (spin-polarised): from 9 s (24 atoms, 90 k-points, light settings) to 36 s (48 atoms, 36 k-points, light settings) on 16 vCPUs, summing to 7.6 min.", "r²SCAN relaxation (24 atoms, 63 k-points, spin-polarised, 8 steps): 29 s on 16 vCPUs (Intel Xeon).", "r²SCAN single point with band energies, 3 runs (24 atoms, spin-polarised): from 19 s (48 k-points, bands at 21 k-points) to 42 s (120 k-points, bands at 38 k-points) on 16 vCPUs (Intel Xeon), summing to 1.7 min.", "r²SCAN+SOC single point with band energies (24 atoms, 48 k-points, bands at 21 k-points): 78 s on 16 vCPUs (Intel Xeon).", "Together these used 3.0 vCPU-hours."]}}